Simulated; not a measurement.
{"property": "binding of a point defect to a dislocation", "host": "SiC", "host_structure": "4H", "dislocation": "basal 90° Shockley partial", "burgers_vector": "1/3⟨1-100⟩, 1.78 Å long", "line": "⟨11-20⟩", "glide_plane": "(0001)", "core": "C core", "form": "glide set, with the single-period reconstruction, which in r²SCAN lies 0.08 eV/Å above the lowest form found", "defect": "S in place of C", "series": ["Substitutes for C, and its vacancy, at the basal 90° Shockley partial (C core; single period) in 4H-SiC, by defect", "S in place of C at the dislocations of 4H-SiC, by dislocation"], "definition": "The defect's energy in the perfect crystal less that at its best place found at the core, each over the same cell without it, so that a positive value means attraction. The defect is defined by the atoms added and removed, and may take any shape. The main value has the Fermi level at the middle of each method's own gap, and on each side the charge that HSE06 makes stable there, among those found. The cores' own bands keep their filling.", "cell": "A periodic cell of 896 atoms, 12.3 Å long along the line, has two straight dislocations of opposite sign, joined by a ribbon of single Shockley stacking fault. Each lies 19 Å from the nearest other, and the cell was strained to cancel its mean stress, except along the line. The two cores are chemically unlike. One dislocation takes the defect.", "method": "Plane-wave PAW DFT in our DFT code, at 0 K, with no vibrations or spin–orbit coupling. Every run has a cutoff of 330 eV (the middle of its fade, and below the program's default for many elements) and Gaussian smearing of 0.01 eV. r²SCAN relaxed the structures, at its own lattice. The values in HSE06 and a dielectric-dependent r²SCAN hybrid (15.1% exact exchange, which is 1/ε∞ in r²SCAN) are single points on those. Each supercell's energy follows our DFT code's search for lower electronic states, magnetic ones included. The reference is a perfect supercell of 896 atoms with the same length along the line. Forces are under 0.02 eV/Å, at the k-point (¼, ¼, ¼). Charged cells have Kumagai and Oba's correction, with r²SCAN's static permittivity (a mean of 10.0), and the two cells are aligned by the potential at the atoms farthest from the cores. A charge counts only where our own test finds its carriers bound to the defect, and not spread through the cell or along a core. A carrier that only a hybrid's own relaxation would trap is missed.", "search": "At the core the learned potential PET-MAD made 57 relaxations, from unlike sites and from random leaps. At each charge of the main search another learned potential relaxed 37 starts. DFT relaxed 17 structures: the lowest of those and some sites picked for their strain or bonding, and at other charges its own lowest and some with a bond opened. The perfect crystal was searched likewise, with 7 in DFT.", "known_errors": "This kind of calculation missed its small check against measurements. In Si, r²SCAN binds neutral O 44% and neutral B 90% more strongly than measured, and neutral Au 53% more weakly, though measurements average over sites. A weaker check of sites, mostly against images of nitride alloys, passed with 9 of 10: in eight cases in GaN, AlN and diamond (four from one experiment) r²SCAN puts the solute on the observed side of the core, as its size alone would, and in GaN it picks the dislocation that gathers more Al, but not the one that gathers more Mg. Binding energies in other hosts, and the charge levels, are unchecked. In 15 repeats, a cell with 1.8 times the atoms changed r²SCAN's binding by 0.025 eV (3%) on average, and by up to 0.08 eV (20%) for a charged dopant in GaAs. In 5, a longer line changed it by 0.016 eV (1%) on average. In 29 random cases, two searches from different seeds, one twice as wide and neither with exchanges of atoms, gave main values within 0.05 eV in 25. For a vacancy and an interstitial in SiC they differed by 0.6 and 0.7 eV (19 and 66%). In 6 cases the energy at some charge differed by over 0.1 eV, so the other charges and the levels are less sure. On 67 bindings in 14 semiconductors, r²SCAN in VASP differed by 0.024 eV (2%) on average, and at most by 0.18 eV (43%), for Cu in InP. That leaves out five in which VASP ended in another spin state, and those in which it gave no value. In 58 tests of r²SCAN, PBEsol and RPBE on small cells, these settings gave forces within 0.5% of those at 600 eV with the default cores.", "doubts": ["Some of these results are doubtful; see the notes after them."], "charge": {"at_the_core": 1, "in_the_perfect_crystal": 2}, "binding_energy_eV": {"r²SCAN": 1.8, "HSE06": 1.5, "dielectric-dependent r²SCAN hybrid": 1.79}, "agreement": "All find attraction. They span 0.30 eV, or 18% of their mean size.", "by_charge": {"+2": {"r²SCAN at the core": "1 C + 2 Si at 1.86–2.21 Å, 0.0 μB", "r²SCAN in the perfect crystal": "4 Si at 2.18–2.20 Å, 0.0 μB", "binding_eV": {"r²SCAN": 0.9, "HSE06": 0.87}}, "+1": {"r²SCAN at the core": "3 Si + 1 C at 2.13–2.54 Å, 1.0 μB", "r²SCAN in the perfect crystal": "4 Si at 2.17–2.33 Å, 1.0 μB", "binding_eV": {"r²SCAN": 2.61, "HSE06": 2.52}}, "0": {"r²SCAN at the core": "3 Si + 1 C at 2.10–2.56 Å, 0.0 μB", "r²SCAN in the perfect crystal": "4 Si at 2.16–2.49 Å, 0.0 μB", "binding_eV": {"r²SCAN": 3.51, "HSE06": 3.46}}, "−2": {"r²SCAN at the core": "leaves electrons in a band", "r²SCAN in the perfect crystal": "not calculated"}}, "charge_levels": {"about": "Transitions between the charges that count, in eV above the perfect crystal's valence edge, so with no shallow, hydrogen-like ones. HSE06 has only the charges that r²SCAN makes stable in or near its gap, at the core or in the crystal. The core's are given only within the window in which the clean core stays neutral, as judged by the clean array's bands and by opening a bond to trap two carriers.", "r²SCAN": {"crystal's_gap": 2.61, "in_the_perfect_crystal": {"+2/+1": 2.11, "+1/0": 2.38}, "window": [0.51, 2.07], "at_the_core": {"+1/0": 1.48}, "binding_eV_with_the_Fermi_level_at_the_window's_ends": [1.01, 3.16]}, "HSE06": {"crystal's_gap": 3.14, "in_the_perfect_crystal": {"+2/+1": 2.59, "+1/0": 2.8}, "window": [0.51, 2.61], "at_the_core": {"+2/+1": 0.95, "+1/0": 1.86}, "binding_eV_with_the_Fermi_level_at_the_window's_ends": [0.87, 3.27]}}, "by_place": {"about": "r²SCAN's binding at each unlike place that it relaxed, with the charge 0 there and in the perfect crystal. It leaves out 2 where the defect didn't hold that charge or the other dislocation changed, which may be lower. The crystal has hexagonal and cubic sites, and the reference is the lower, so a place of the other sort includes their difference.", "columns": ["x from the core's middle (Å)", "y", "the clean site's volume (% over the crystal's)", "nearest atoms", "binding (eV)"], "rows": [[-3.5, 0.1, 3.4, "3 Si + 1 C at 2.10–2.56 Å", 3.51], [3.4, 0.0, 1.0, "3 Si + 1 C at 2.11–2.61 Å", 3.41], [-0.8, 0.0, -6.0, "3 Si + 2 C at 2.12–2.65 Å", 3.31], [-3.5, 0.0, 3.4, "3 Si + 1 C at 2.13–2.52 Å", 3.26], [0.8, 0.0, -7.6, "3 Si + 1 C at 2.13–2.43 Å", 3.24]]}, "structures_in_r²SCAN": {"about": "Of the main states. Atoms are given in Å from the guest, with z along the line, and at the core y normal to (0001). The crystal's nearest neighbours are 1.89 Å apart. A Löwdin charge depends on its basis, and suits only a comparison of the two places.", "clean_core": {"period_ang": 3.08, "in_6.16_ang_of_line": {"rings_of_3_4_5_or_7_atoms": {"5": 2, "7": 6}, "atoms_without_their_four_usual_neighbours": {"C bonded to 1 C and 3 Si": 4}}, "shortest_and_longest_bonds_ang": {"Si–C": [1.82, 1.99], "C–C": [1.72, 1.72]}, "least_and_greatest_bond_angle_deg": [96, 134]}, "at_the_core": {"ang_from_the_core's_middle": 3.5, "side": "level with its middle", "clean_site's_Voronoi_volume_percent_over_the_crystal's": 3.4, "clean_site's_neighbours": {"Si": 4}, "electron's_potential_energy_at_the_clean_site_over_the_far_atoms'_eV": -0.08, "nearest_atoms": "3 Si + 1 C at 2.13–2.54 Å", "ang_off_its_site": 0.09, "host_atoms_that_moved_over_0.3_bonds": 2, "Lowdin_charge_e": -0.06, "moment_added_to_the_cell_muB": 1.0, "guest's_Hirshfeld_moment_muB": 0.08, "charge_correction_eV": 0.07, "atoms": ["S 0.00 0.00 0.00", "Si -1.01 0.74 -1.73", "Si -1.08 0.74 1.74", "Si -0.38 -2.15 0.05", "C 2.09 -0.21 1.43", "Si 2.74 0.58 -0.07", "C 1.35 -2.64 0.03", "C -0.70 2.56 -1.50", "C -0.72 2.57 1.59", "C -0.03 0.01 -3.13", "C -0.19 0.01 3.14", "C -2.76 0.06 -1.53", "C -1.25 -2.53 -1.51", "C -2.80 0.05 1.58", "C -1.26 -2.54 1.62", "C 2.19 2.46 0.04", "C 2.79 -0.17 -1.87", "Si 2.15 -2.03 1.61", "Si 2.26 -2.00 -1.51"]}, "in_the_perfect_crystal": {"nearest_atoms": "4 Si at 2.18–2.20 Å", "ang_off_its_site": 0.0, "host_atoms_that_moved_over_0.3_bonds": 0, "Lowdin_charge_e": 0.0, "moment_added_to_the_cell_muB": 0.0, "charge_correction_eV": 0.28, "atoms": ["S 0.00 0.00 0.00", "Si -1.03 0.73 1.78", "Si -1.03 0.73 -1.78", "Si 2.06 0.73 0.00", "Si 0.00 -2.20 0.00", "C 0.00 0.00 -3.11", "C 0.00 0.00 3.11", "C 2.70 0.00 1.56", "C 2.70 0.00 -1.56", "C -2.70 0.00 -1.56", "C -2.70 0.00 1.56", "C 1.79 2.55 0.00", "C -0.90 2.55 -1.55", "C -0.90 2.55 1.55", "C 1.80 -2.56 0.00", "C -0.90 -2.56 -1.56", "C -0.90 -2.56 1.56"]}}, "notes_on_the_results": {"doubts": ["With the guest replaced by C again, the dislocation relaxed up to 0.37 eV below the clean cell in r²SCAN. In every method such a fall is taken off the binding of each state whose core has changed in that way, which for the main one is 0.35 eV in r²SCAN, 0.37 eV in HSE06 and 0.37 eV in the dielectric-dependent r²SCAN hybrid. A state that is only about halfway there is unsure by the whole fall, and a level includes any difference between its two charges' falls."]}, "run_times": ["r²SCAN relaxation of the host alone in the dipole's cell, with a search for lower electronic states, in our DFT code (896 atoms): 529 s on 32 vCPUs (AMD EPYC).", "a search of a defect's sites and shapes, with the learned potential PET-MAD, 2 runs (896 atoms): 267 to 395 s each on 16 vCPUs (AMD EPYC).", "r²SCAN relaxation of the defect in the dipole's cell, with a search for lower electronic states, in our DFT code, 17 runs (896 atoms): 34 to 245 s each on one H100.", "relaxations with a learned potential, and not DFT, 8 runs (896 atoms): 7 to 15 s each on one shared H100.", "r²SCAN relaxation of the host after the guest has left, in the dipole's cell, with a search for lower electronic states, in our DFT code, 5 runs (896 atoms): 33 to 35 s each on one H100.", "HSE06 single point of the defect in the dipole's cell, with a search for lower electronic states, in our DFT code, 4 runs (896 atoms): 60 to 61 s each on one H100.", "HSE06 single point of the host alone in the dipole's cell, with a search for lower electronic states, in our DFT code (896 atoms): 61 s on one H200.", "HSE06 single point of the host after the guest has left, in the dipole's cell, with a search for lower electronic states, in our DFT code (896 atoms): 60 s on one H100.", "r²SCAN relaxation of carriers that the clean core traps, in the dipole's cell, with a search for lower electronic states, in our DFT code, 2 runs (896 atoms): 3,020 to 3,118 s each on 32 vCPUs (AMD EPYC).", "dielectric-dependent r²SCAN hybrid single point of the defect in the dipole's cell, with a search for lower electronic states, in our DFT code (896 atoms): 84 s on one H100.", "dielectric-dependent r²SCAN hybrid single point of the host alone in the dipole's cell, with a search for lower electronic states, in our DFT code (896 atoms): 83 s on one H100.", "dielectric-dependent r²SCAN hybrid single point of the host after the guest has left, in the dipole's cell, with a search for lower electronic states, in our DFT code (896 atoms): 84 s on one H100.", "r²SCAN relaxation of the host alone in the perfect supercell, with a search for lower electronic states, in our DFT code (896 atoms): 455 s on 32 vCPUs (AMD EPYC).", "r²SCAN relaxation of the defect in the perfect supercell, with a search for lower electronic states, in our DFT code, 2 runs (896 atoms): 843 to 1,396 s each on 32 vCPUs (AMD EPYC, Intel Xeon).", "r²SCAN relaxation of the defect in the perfect supercell, with a search for lower electronic states, in our DFT code, 5 runs (896 atoms): 32 to 64 s each on one H100.", "HSE06 single point of the defect in the perfect supercell, with a search for lower electronic states, in our DFT code, 3 runs (896 atoms): 62 to 63 s each on one H100.", "HSE06 single point of the host alone in the perfect supercell, with a search for lower electronic states, in our DFT code (896 atoms): 61 s on one H200.", "dielectric-dependent r²SCAN hybrid single point of the defect in the perfect supercell, with a search for lower electronic states, in our DFT code (896 atoms): 84 s on one H100.", "dielectric-dependent r²SCAN hybrid single point of the host alone in the perfect supercell, with a search for lower electronic states, in our DFT code (896 atoms): 88 s on one H100."]}